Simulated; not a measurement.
{"material": "RhSi on BP(001)", "family": "semiconductors under one contact", "design": {"semiconductor": "BP", "face": "(001)", "contact": "RhSi"}, "name": "RhSi on BP(001)", "semiconductor": "BP", "semiconductor_face": "(001)", "contact": "RhSi", "contact_structure": "FeSi type", "contact_space_group": "P2_13", "spin": "none, so any magnetic order is left out", "terminating_element": null, "segregated_element": null, "method": "Periodic cells of alternating semiconductor and contact, each with two interfaces and its own orientation of the contact, which takes the strain. The learned potential PET-MAD chose each cell's endings and arrangement. Our DFT code then relaxed all but the semiconductor's middle in r²SCAN (PAW, 480 eV). A barrier joins r²SCAN's Fermi level to the bulk's HSE06 band edges through the electrostatic potential in that middle, with spin–orbit coupling in the valence edge. It and the interface energy are means of the cell's two interfaces. The interface energy is against the bulk semiconductor and the strained contact, whose strain energy is the learned potential's, at the chemical potentials given, which are in the middle of any range that is left free, and against the pure element for any added atoms. That with no reservoir has each cell at the potentials that favour it least, of those that the two crystals allow. A relaxation has settled once its forces are under 0.12 eV/Å and the next step promises under 0.03 eV, or once they are under 0.35 eV/Å and two steps have gained under 0.03 eV.", "check_against_measurements": {"summary": "The calculated electron barriers were compared with 84 published values, for cleanly laid metals and a few silicides on 16 semiconductors, and their difference between two semiconductors under one contact was 0.42 eV off (root mean square), or 0.38 eV without two partly finished cases. Diamond, SiC, GaN and ZnO were then set aside, as their barriers had been 0.6 to 1.2 eV off in separate checks of changing the contact, and on the other eleven it was 0.30 eV off, against 0.58 eV for predicting none, with barriers that were 0.16 eV too low on average, and nearly 0.4 eV on ZnS, ZnTe and CdTe. The difference between two contacts on one III–V crystal was worse than predicting none, and so was that between two nitrides or other such compounds on Si or Ge. On Ge, counting a later comparison, six of the seven contacts that were calculated under 0.35 eV measure 0.49 to 0.60. The ordered alloys, InAs, GaSb, AlSb, AlP, BP, BAs, BeTe, CdSe, the polar faces of CdS, compound contacts on any of these but Si and Ge, hole barriers, interface energies and the effect of changing the face are unchecked.", "properties": {"electron barrier": {"bar": "missed, with an error in a change of 0.42 eV, against a bar of 0.40 and 1.50 for predicting no change, once two partly finished cases are counted", "least_change_taken_as_resolved": "0.45 eV"}}, "failed": {"a barrier's change between two contacts on one III–V crystal": "an error in a change of 0.22 eV, against a bar of 0.40 and 0.17 for predicting no change", "a barrier's change between two nitrides or other such compounds on Si or Ge": "an error in a change of 0.36 eV, against a bar of 0.40 and 0.26 for predicting no change"}}, "notes": ["every interface is clean and at 0 K; the search lets the outer 3 to 4 Å of each crystal mix, which for a reactive metal can take up most or all of the contact, as that may be only 11 Å thick", "the search is short and can miss the lowest arrangement, and the barriers have no image lowering or band bending", "the k-mesh is shifted to leave out the zone's centre, so states at a band's very edge aren't sampled; a negative barrier means that the Fermi level lies in the band, and its size is rough", "VASP supplied the band edges' small steps from the k-mesh to the true extrema, and the spin–orbit shift"], "caution": "Some of these results are doubtful; see the notes after them.", "electron_barrier_eV": 1.31, "hole_barrier_eV": 0.63, "hse06_band_gap_eV": 1.95, "interface_energy_J_per_m2": 1.33, "interface_energy_with_no_reservoir_J_per_m2": 1.81, "values_are": "means over the cells", "cells_without_a_result": 0, "barrier_standard_error_eV": 0.08, "barrier_standard_error_is": "from the 0.14 eV by which such a contact's cells usually scatter", "chemical_potentials_against_the_elements_eV": {"B": -0.48, "P": -0.48, "Rh": -0.81, "Si": -0.81}, "cells": [{"contact_face": "(100)", "contact_strains_percent": [-3.2, -3.2], "area_angstrom2": 41.1, "formula": "B36P40Rh20Si20", "electron_barrier_eV": 1.31, "hole_barrier_eV": 0.63, "interface_energy_J_per_m2": 1.2, "k_mesh": [4, 4, 1], "largest_force_eV_per_angstrom": 0.07, "relaxation_settled": true, "thickest_mixed_layer_angstrom": 0.0, "contact_atoms": 40, "contact_atoms_over_3.6_angstrom_from_the_semiconductors": 24, "structure_from_the_learned_potential": {"lattice_angstrom": [[6.409, 0.0, 0.0], [0.0, 6.409, 0.0], [0.057, -3.148, 35.631]], "species": ["Si", "Si", "Rh", "Rh", "Rh", "Rh", "Si", "Si", "Rh", "Rh", "Si", "Si", "P", "P", "P", "P", "B", "B", "B", "B", "P", "P", "P", "P", "B", "B", "B", "B", "P", "P", "P", "P", "B", "B", "B", "B", "P", "P", "P", "P", "B", "B", "B", "B", "P", "P", "P", "P", "B", "B", "B", "B", "P", "P", "P", "P", "B", "B", "B", "B", "P", "P", "P", "P", "B", "B", "B", "B", "P", "P", "P", "P", "B", "B", "B", "B", "P", "P", "P", "P", "B", "B", "B", "B", "P", "P", "P", "P", "Si", "Si", "Rh", "Rh", "Si", "Si", "Rh", "Rh", "Rh", "Rh", "Si", "Si", "Si", "Si", "Rh", "Rh", "Rh", "Rh", "Si", "Si", "Si", "Si", "Rh", "Rh", "Rh", "Rh", "Si", "Si"], "cartesian_positions_angstrom": [[2.729, 3.029, -14.894], [5.934, 6.234, -14.894], [1.837, 5.206, -14.742], [5.041, 2.002, -14.742], [5.868, 4.357, -13.431], [2.663, 1.152, -13.431], [3.668, 5.245, -13.117], [0.464, 2.041, -13.117], [1.98, 3.704, -12.34], [5.184, 0.499, -12.34], [4.291, 2.786, -12.284], [1.086, 5.99, -12.284], [1.632, 2.825, -10.224], [4.834, 6.029, -10.225], [4.789, 3.639, -10.163], [1.585, 0.434, -10.163], [3.212, 6.409, -9.117], [0.007, 3.202, -9.118], [3.205, 3.201, -9.063], [6.408, 6.405, -9.065], [3.147, 4.813, -7.947], [6.352, 1.607, -7.948], [3.266, 1.596, -7.942], [0.062, 4.8, -7.945], [4.809, 4.807, -6.839], [1.603, 1.603, -6.838], [4.81, 1.604, -6.767], [1.604, 4.809, -6.768], [1.601, 0.01, -5.669], [1.606, 3.196, -5.67], [4.81, -0.009, -5.67], [4.804, 3.215, -5.669], [3.205, 3.205, -4.532], [3.206, 0.001, -4.535], [6.41, 3.205, -4.535], [6.41, 0.0, -4.533], [3.205, 4.807, -3.399], [3.205, 1.602, -3.399], [6.409, 4.807, -3.399], [6.409, 1.602, -3.399], [4.807, 1.602, -2.266], [4.807, 4.807, -2.266], [1.602, 1.602, -2.266], [1.602, 4.807, -2.266], [4.807, 3.205, -1.133], [4.807, 0.0, -1.133], [1.602, 3.205, -1.133], [1.602, 0.0, -1.133], [0.0, 0.0, 0.0], [0.0, 3.205, 0.0], [3.205, 0.0, 0.0], [3.205, 3.205, 0.0], [0.0, 1.602, 1.133], [0.0, 4.807, 1.133], [3.205, 1.602, 1.133], [3.205, 4.807, 1.133], [1.602, 4.807, 2.266], [1.602, 1.602, 2.266], [4.807, 4.807, 2.266], [4.807, 1.602, 2.266], [1.602, 0.0, 3.399], [1.602, 3.205, 3.399], [4.807, 0.0, 3.399], [4.807, 3.205, 3.399], [3.205, 3.205, 4.533], [3.204, -0.001, 4.536], [-0.0, 3.204, 4.536], [0.0, 0.001, 4.534], [3.213, 4.804, 5.671], [3.195, 1.604, 5.67], [-0.01, 4.809, 5.67], [0.01, 1.599, 5.672], [4.806, 1.601, 6.769], [1.602, 4.805, 6.769], [1.603, 1.602, 6.841], [4.807, 4.806, 6.839], [1.606, 6.349, 7.946], [4.811, 3.145, 7.945], [4.8, 0.057, 7.948], [1.595, 3.262, 7.949], [0.002, 0.001, 9.066], [3.208, 3.205, 9.065], [6.408, 3.198, 9.119], [3.203, 6.404, 9.118], [5.973, 4.825, 10.163], [2.769, 1.621, 10.163], [3.578, 4.781, 10.225], [0.374, 1.576, 10.226], [0.416, 5.328, 12.279], [3.621, 2.124, 12.279], [2.704, 4.436, 12.346], [5.908, 1.231, 12.347], [1.162, 2.75, 13.122], [4.366, 5.954, 13.122], [5.257, 3.756, 13.434], [2.052, 0.551, 13.434], [1.203, 4.579, 14.751], [4.407, 1.374, 14.751], [0.174, 0.48, 14.896], [3.379, 3.685, 14.896], [2.786, 6.258, 15.656], [5.991, 3.054, 15.656], [5.104, 5.255, 15.906], [1.9, 2.05, 15.906], [2.718, 4.44, 17.237], [5.922, 1.236, 17.237], [0.526, 5.333, 17.453], [3.731, 2.128, 17.453], [1.135, 2.736, 18.181], [4.34, 5.941, 18.181], [2.029, 0.546, 18.4], [5.233, 3.75, 18.4], [1.217, 4.565, 19.73], [4.422, 1.36, 19.73], [0.214, 0.473, 19.978], [3.419, 3.678, 19.978]]}, "structure_relaxed_in_r2scan": {"lattice_angstrom": [[6.409, 0.0, 0.0], [0.0, 6.409, 0.0], [0.065, -3.103, 35.595]], "species": ["Si", "Si", "Rh", "Rh", "Rh", "Rh", "Si", "Si", "Rh", "Rh", "Si", "Si", "P", "P", "P", "P", "B", "B", "B", "B", "P", "P", "P", "P", "B", "B", "B", "B", "P", "P", "P", "P", "B", "B", "B", "B", "P", "P", "P", "P", "B", "B", "B", "B", "P", "P", "P", "P", "B", "B", "B", "B", "P", "P", "P", "P", "B", "B", "B", "B", "P", "P", "P", "P", "B", "B", "B", "B", "P", "P", "P", "P", "B", "B", "B", "B", "P", "P", "P", "P", "B", "B", "B", "B", "P", "P", "P", "P", "Si", "Si", "Rh", "Rh", "Si", "Si", "Rh", "Rh", "Rh", "Rh", "Si", "Si", "Si", "Si", "Rh", "Rh", "Rh", "Rh", "Si", "Si", "Si", "Si", "Rh", "Rh", "Rh", "Rh", "Si", "Si"], "cartesian_positions_angstrom": [[2.712, 3.009, -14.887], [5.916, 6.214, -14.887], [1.798, 5.186, -14.745], [5.002, 1.982, -14.745], [5.865, 4.34, -13.438], [2.66, 1.136, -13.438], [3.658, 5.224, -13.162], [0.454, 2.019, -13.162], [1.942, 3.694, -12.351], [5.147, 0.49, -12.352], [4.269, 2.779, -12.303], [1.064, 5.984, -12.303], [1.644, 2.856, -10.218], [4.848, 6.061, -10.218], [4.788, 3.625, -10.167], [1.584, 0.421, -10.168], [3.217, 6.414, -9.127], [0.013, 3.209, -9.127], [3.212, 3.208, -9.062], [6.417, 6.412, -9.064], [3.155, 4.819, -7.947], [6.359, 1.614, -7.948], [3.267, 1.599, -7.946], [0.062, 4.804, -7.947], [4.812, 4.81, -6.844], [1.607, 1.606, -6.845], [4.812, 1.606, -6.773], [1.607, 4.81, -6.774], [1.602, 0.013, -5.674], [1.61, 3.197, -5.675], [4.814, -0.007, -5.674], [4.807, 3.217, -5.672], [3.206, 3.205, -4.534], [3.207, 0.001, -4.538], [6.412, 3.206, -4.538], [6.411, 0.001, -4.534], [3.205, 4.807, -3.399], [3.205, 1.602, -3.399], [6.409, 4.807, -3.399], [6.409, 1.602, -3.399], [4.807, 1.602, -2.266], [4.807, 4.807, -2.266], [1.602, 1.602, -2.266], [1.602, 4.807, -2.266], [4.807, 3.205, -1.133], [4.807, 0.0, -1.133], [1.602, 3.205, -1.133], [1.602, 0.0, -1.133], [0.0, 0.0, 0.0], [0.0, 3.205, 0.0], [3.205, 0.0, 0.0], [3.205, 3.205, 0.0], [0.0, 1.602, 1.133], [0.0, 4.807, 1.133], [3.205, 1.602, 1.133], [3.205, 4.807, 1.133], [1.602, 4.807, 2.266], [1.602, 1.602, 2.266], [4.807, 4.807, 2.266], [4.807, 1.602, 2.266], [1.602, 0.0, 3.399], [1.602, 3.205, 3.399], [4.807, 0.0, 3.399], [4.807, 3.205, 3.399], [3.204, 3.203, 4.535], [3.203, -0.002, 4.539], [-0.001, 3.202, 4.539], [-0.001, -0.001, 4.535], [3.21, 4.801, 5.676], [3.191, 1.603, 5.675], [-0.014, 4.808, 5.674], [0.005, 1.596, 5.676], [4.802, 1.599, 6.777], [1.597, 4.804, 6.776], [1.597, 1.598, 6.847], [4.802, 4.803, 6.847], [1.602, 6.348, 7.95], [4.807, 3.144, 7.95], [4.792, 0.051, 7.952], [1.587, 3.256, 7.951], [-0.007, -0.006, 9.068], [3.198, 3.199, 9.067], [6.401, 3.194, 9.131], [3.196, 6.399, 9.131], [5.984, 4.828, 10.173], [2.779, 1.624, 10.173], [3.547, 4.768, 10.223], [0.342, 1.563, 10.223], [0.417, 5.351, 12.311], [3.622, 2.147, 12.311], [2.706, 4.473, 12.357], [5.91, 1.268, 12.357], [1.175, 2.758, 13.167], [4.379, 5.963, 13.167], [5.262, 3.756, 13.447], [2.057, 0.552, 13.447], [1.208, 4.617, 14.752], [4.413, 1.413, 14.752], [0.182, 0.5, 14.896], [3.386, 3.705, 14.896], [2.802, 6.264, 15.698], [6.007, 3.06, 15.698], [5.105, 5.271, 15.859], [1.901, 2.066, 15.859], [2.752, 4.384, 17.264], [5.957, 1.18, 17.264], [0.564, 5.322, 17.41], [3.768, 2.117, 17.41], [1.165, 2.718, 18.198], [4.369, 5.923, 18.198], [2.102, 0.53, 18.343], [5.307, 3.734, 18.343], [1.212, 4.593, 19.748], [4.417, 1.388, 19.748], [0.218, 0.486, 19.906], [3.423, 3.691, 19.906]]}}, {"contact_face": "(100)", "contact_strains_percent": [-3.2, -3.2], "area_angstrom2": 41.1, "formula": "B36P40Rh20Si20", "electron_barrier_eV": 1.31, "hole_barrier_eV": 0.63, "interface_energy_J_per_m2": 1.24, "k_mesh": [4, 4, 1], "largest_force_eV_per_angstrom": 0.079, "relaxation_settled": true, "thickest_mixed_layer_angstrom": 0.0, "contact_atoms": 40, "contact_atoms_over_3.6_angstrom_from_the_semiconductors": 26, "structure_from_the_learned_potential": {"lattice_angstrom": [[6.409, 0.0, 0.0], [0.0, 6.409, 0.0], [0.097, -0.048, 35.69]], "species": ["Si", "Si", "Rh", "Rh", "Rh", "Rh", "Si", "Si", "Rh", "Rh", "Si", "Si", "P", "P", "P", "P", "B", "B", "B", "B", "P", "P", "P", "P", "B", "B", "B", "B", "P", "P", "P", "P", "B", "B", "B", "B", "P", "P", "P", "P", "B", "B", "B", "B", "P", "P", "P", "P", "B", "B", "B", "B", "P", "P", "P", "P", "B", "B", "B", "B", "P", "P", "P", "P", "B", "B", "B", "B", "P", "P", "P", "P", "B", "B", "B", "B", "P", "P", "P", "P", "B", "B", "B", "B", "P", "P", "P", "P", "Si", "Rh", "Si", "Rh", "Si", "Si", "Rh", "Rh", "Rh", "Rh", "Si", "Si", "Si", "Si", "Rh", "Rh", "Rh", "Rh", "Si", "Si", "Si", "Si", "Rh", "Rh", "Rh", "Rh", "Si", "Si"], "cartesian_positions_angstrom": [[1.351, 5.178, -14.891], [4.556, 1.974, -14.892], [3.534, 6.074, -14.755], [0.329, 2.87, -14.758], [5.874, 5.254, -13.435], [2.668, 2.049, -13.435], [3.545, 4.237, -13.127], [0.341, 1.033, -13.127], [2.02, 5.948, -12.35], [5.225, 2.744, -12.351], [1.112, 3.648, -12.282], [4.317, 0.444, -12.282], [1.628, 0.38, -10.226], [4.832, 3.584, -10.226], [1.582, 2.767, -10.163], [4.787, 5.972, -10.164], [3.213, 3.207, -9.121], [0.008, 6.412, -9.12], [6.407, 3.209, -9.064], [3.203, 0.005, -9.065], [3.147, 4.803, -7.948], [6.352, 1.598, -7.948], [3.266, 1.609, -7.946], [0.061, 4.813, -7.946], [4.808, 4.808, -6.841], [1.604, 1.604, -6.84], [1.605, 4.808, -6.769], [4.809, 1.604, -6.769], [1.607, 0.01, -5.67], [1.6, 3.196, -5.67], [4.805, -0.008, -5.671], [4.812, 3.215, -5.671], [3.206, 3.205, -4.536], [3.206, 0.001, -4.532], [6.41, 3.205, -4.532], [6.41, 0.0, -4.536], [3.205, 4.807, -3.399], [3.205, 1.602, -3.399], [6.409, 4.807, -3.399], [6.409, 1.602, -3.399], [4.807, 1.602, -2.266], [4.807, 4.807, -2.266], [1.602, 1.602, -2.266], [1.602, 4.807, -2.266], [4.807, 3.205, -1.133], [4.807, 0.0, -1.133], [1.602, 3.205, -1.133], [1.602, 0.0, -1.133], [0.0, 0.0, 0.0], [0.0, 3.205, 0.0], [3.205, 0.0, 0.0], [3.205, 3.205, 0.0], [0.0, 1.602, 1.133], [0.0, 4.807, 1.133], [3.205, 1.602, 1.133], [3.205, 4.807, 1.133], [1.602, 4.807, 2.266], [1.602, 1.602, 2.266], [4.807, 4.807, 2.266], [4.807, 1.602, 2.266], [1.602, 0.0, 3.399], [1.602, 3.205, 3.399], [4.807, 0.0, 3.399], [4.807, 3.205, 3.399], [3.22, 3.202, 4.532], [3.218, -0.001, 4.536], [-0.014, 3.205, 4.537], [-0.015, 0.0, 4.532], [3.228, 4.801, 5.666], [3.226, 1.603, 5.673], [-0.026, 4.811, 5.67], [-0.025, 1.599, 5.672], [1.604, 4.807, 6.729], [1.599, 1.602, 6.744], [4.802, 4.805, 6.873], [4.807, 1.601, 6.878], [1.581, 3.215, 7.837], [1.619, 6.399, 7.838], [4.809, 6.404, 8.055], [4.798, 3.205, 8.054], [0.105, 6.385, 9.051], [3.091, 3.213, 9.052], [0.075, 3.227, 9.115], [3.125, 0.003, 9.119], [0.478, 1.566, 10.11], [2.758, 4.787, 10.171], [2.716, 1.641, 10.192], [0.416, 4.828, 10.238], [3.706, 4.304, 12.284], [6.008, 5.189, 12.386], [0.494, 1.07, 12.402], [2.808, 2.048, 12.465], [4.329, 0.33, 13.116], [1.104, 3.548, 13.211], [5.333, 2.634, 13.476], [2.128, 5.869, 13.483], [6.139, 0.298, 14.817], [2.963, 3.526, 14.832], [5.245, 4.536, 14.935], [2.058, 1.338, 14.952], [1.418, 5.136, 15.714], [4.624, 1.923, 15.717], [0.417, 2.813, 15.953], [3.616, 6.022, 15.971], [6.008, 5.195, 17.294], [2.797, 1.993, 17.301], [0.488, 0.98, 17.505], [3.693, 4.184, 17.506], [4.302, 0.369, 18.24], [1.099, 3.574, 18.238], [2.11, 5.886, 18.459], [5.317, 2.68, 18.452], [6.132, 0.293, 19.785], [2.931, 3.498, 19.786], [2.043, 1.296, 20.03], [5.247, 4.499, 20.03]]}, "structure_relaxed_in_r2scan": {"lattice_angstrom": [[6.409, 0.0, 0.0], [0.0, 6.409, 0.0], [0.122, -0.047, 35.626]], "species": ["Si", "Si", "Rh", "Rh", "Rh", "Rh", "Si", "Si", "Rh", "Rh", "Si", "Si", "P", "P", "P", "P", "B", "B", "B", "B", "P", "P", "P", "P", "B", "B", "B", "B", "P", "P", "P", "P", "B", "B", "B", "B", "P", "P", "P", "P", "B", "B", "B", "B", "P", "P", "P", "P", "B", "B", "B", "B", "P", "P", "P", "P", "B", "B", "B", "B", "P", "P", "P", "P", "B", "B", "B", "B", "P", "P", "P", "P", "B", "B", "B", "B", "P", "P", "P", "P", "B", "B", "B", "B", "P", "P", "P", "P", "Si", "Rh", "Si", "Rh", "Si", "Si", "Rh", "Rh", "Rh", "Rh", "Si", "Si", "Si", "Si", "Rh", "Rh", "Rh", "Rh", "Si", "Si", "Si", "Si", "Rh", "Rh", "Rh", "Rh", "Si", "Si"], "cartesian_positions_angstrom": [[1.362, 5.192, -14.878], [4.565, 1.989, -14.878], [3.546, 6.108, -14.755], [0.34, 2.904, -14.76], [5.878, 5.238, -13.436], [2.672, 2.033, -13.434], [3.543, 4.227, -13.183], [0.339, 1.023, -13.183], [2.023, 5.958, -12.36], [5.228, 2.754, -12.361], [1.109, 3.64, -12.308], [4.313, 0.435, -12.309], [1.632, 0.356, -10.222], [4.837, 3.561, -10.222], [1.57, 2.775, -10.164], [4.775, 5.98, -10.165], [3.211, 3.202, -9.129], [0.006, 6.406, -9.129], [6.407, 3.206, -9.064], [3.203, 0.001, -9.064], [3.147, 4.796, -7.95], [6.351, 1.591, -7.95], [3.262, 1.607, -7.948], [0.057, 4.812, -7.948], [4.807, 4.806, -6.846], [1.602, 1.601, -6.847], [1.602, 4.806, -6.774], [4.807, 1.601, -6.774], [1.606, 0.009, -5.674], [1.599, 3.193, -5.674], [4.803, -0.012, -5.674], [4.811, 3.214, -5.674], [3.204, 3.204, -4.539], [3.205, 0.0, -4.534], [6.41, 3.205, -4.534], [6.409, -0.0, -4.539], [3.205, 4.807, -3.399], [3.205, 1.602, -3.399], [6.409, 4.807, -3.399], [6.409, 1.602, -3.399], [4.807, 1.602, -2.266], [4.807, 4.807, -2.266], [1.602, 1.602, -2.266], [1.602, 4.807, -2.266], [4.807, 3.205, -1.133], [4.807, 0.0, -1.133], [1.602, 3.205, -1.133], [1.602, 0.0, -1.133], [0.0, 0.0, 0.0], [0.0, 3.205, 0.0], [3.205, 0.0, 0.0], [3.205, 3.205, 0.0], [0.0, 1.602, 1.133], [0.0, 4.807, 1.133], [3.205, 1.602, 1.133], [3.205, 4.807, 1.133], [1.602, 4.807, 2.266], [1.602, 1.602, 2.266], [4.807, 4.807, 2.266], [4.807, 1.602, 2.266], [1.602, 0.0, 3.399], [1.602, 3.205, 3.399], [4.807, 0.0, 3.399], [4.807, 3.205, 3.399], [3.218, 3.204, 4.535], [3.217, 0.002, 4.539], [-0.014, 3.206, 4.539], [-0.016, 0.002, 4.535], [3.223, 4.804, 5.67], [3.225, 1.607, 5.679], [-0.026, 4.813, 5.673], [-0.024, 1.601, 5.678], [1.599, 4.811, 6.743], [1.599, 1.605, 6.754], [4.799, 4.808, 6.871], [4.806, 1.603, 6.881], [1.578, 3.216, 7.853], [1.617, 6.406, 7.856], [4.801, 6.405, 8.049], [4.797, 3.212, 8.046], [0.089, 6.389, 9.053], [3.098, 3.219, 9.056], [0.062, 3.231, 9.124], [3.127, 0.006, 9.134], [0.458, 1.566, 10.117], [2.762, 4.781, 10.181], [2.724, 1.649, 10.194], [0.398, 4.839, 10.242], [3.725, 4.304, 12.328], [6.039, 5.208, 12.409], [0.512, 1.069, 12.433], [2.814, 2.051, 12.473], [4.33, 0.337, 13.154], [1.108, 3.556, 13.292], [5.332, 2.638, 13.483], [2.131, 5.868, 13.512], [6.184, 0.31, 14.82], [3.009, 3.526, 14.852], [5.268, 4.545, 14.934], [2.087, 1.337, 14.963], [1.428, 5.136, 15.769], [4.64, 1.927, 15.766], [0.44, 2.841, 15.901], [3.637, 6.044, 15.934], [5.946, 5.164, 17.329], [2.73, 1.96, 17.344], [0.48, 0.94, 17.438], [3.686, 4.144, 17.441], [4.285, 0.342, 18.267], [1.079, 3.548, 18.269], [2.099, 5.804, 18.381], [5.307, 2.599, 18.367], [6.187, 0.303, 19.787], [2.99, 3.508, 19.791], [2.073, 1.299, 19.929], [5.277, 4.502, 19.927]]}}, {"contact_face": "(110)", "contact_strains_percent": [2.7, -3.2], "area_angstrom2": 61.6, "formula": "B54P60Rh30Si27", "electron_barrier_eV": 1.31, "hole_barrier_eV": 0.63, "interface_energy_J_per_m2": 1.54, "k_mesh": [4, 4, 1], "largest_force_eV_per_angstrom": 0.114, "relaxation_settled": true, "thickest_mixed_layer_angstrom": 0.0, "contact_atoms": 57, "contact_atoms_over_3.6_angstrom_from_the_semiconductors": 37, "structure_from_the_learned_potential": {"lattice_angstrom": [[6.409, 0.0, 0.0], [0.0, 9.614, 0.0], [1.093, 2.099, 34.788]], "species": ["Si", "Si", "Rh", "Rh", "Si", "Si", "Rh", "Rh", "Rh", "Rh", "Rh", "Si", "Si", "Rh", "Si", "P", "P", "P", "P", "P", "P", "B", "B", "B", "B", "B", "B", "P", "P", "P", "P", "P", "P", "B", "B", "B", "B", "B", "B", "P", "P", "P", "P", "P", "P", "B", "B", "B", "B", "B", "B", "P", "P", "P", "P", "P", "P", "B", "B", "B", "B", "B", "B", "P", "P", "P", "P", "P", "P", "B", "B", "B", "B", "B", "B", "P", "P", "P", "P", "P", "P", "B", "B", "B", "B", "B", "B", "P", "P", "P", "P", "P", "P", "B", "B", "B", "B", "B", "B", "P", "P", "P", "P", "P", "P", "B", "B", "B", "B", "B", "B", "P", "P", "P", "P", "P", "P", "B", "B", "B", "B", "B", "B", "P", "P", "P", "P", "P", "P", "Rh", "Rh", "Rh", "Rh", "Rh", "Rh", "Si", "Si", "Si", "Si", "Si", "Si", "Si", "Si", "Rh", "Rh", "Rh", "Rh", "Rh", "Rh", "Rh", "Rh", "Si", "Si", "Si", "Si", "Si", "Si", "Si", "Si", "Rh", "Rh", "Rh", "Rh", "Rh", "Rh", "Rh", "Rh", "Si", "Si", "Si", "Si"], "cartesian_positions_angstrom": [[0.037, 3.242, -14.469], [0.113, 8.247, -14.301], [0.774, 5.996, -13.814], [0.679, 0.986, -13.765], [2.729, 7.402, -13.597], [2.704, 2.464, -13.577], [3.343, 4.896, -13.257], [3.309, 0.1, -13.195], [4.911, 7.289, -12.683], [4.867, 2.533, -12.623], [0.972, 3.514, -12.309], [5.436, 0.02, -12.168], [5.387, 4.907, -12.057], [1.133, 8.448, -11.907], [1.748, 5.516, -11.783], [4.895, 6.428, -10.376], [4.779, 2.631, -10.228], [1.535, 2.652, -10.228], [1.57, 0.317, -10.158], [1.613, 6.858, -10.154], [4.842, 0.424, -10.007], [3.275, 6.465, -9.179], [3.158, 3.06, -9.15], [6.413, 6.474, -9.123], [6.386, 3.058, -9.088], [3.181, 0.056, -9.034], [0.025, 0.087, -8.943], [3.193, 4.778, -8.098], [0.002, 4.78, -8.066], [3.256, 8.024, -7.966], [6.405, 8.037, -7.93], [3.184, 1.603, -7.84], [6.407, 1.616, -7.786], [4.798, 4.794, -6.9], [1.604, 4.789, -6.891], [1.625, 8.005, -6.827], [4.817, 8.032, -6.79], [4.789, 1.608, -6.72], [1.603, 1.611, -6.709], [1.608, 3.235, -5.658], [1.609, 6.388, -5.714], [1.611, -0.02, -5.645], [4.799, 3.237, -5.667], [4.805, 6.393, -5.712], [4.803, -0.006, -5.631], [3.204, -0.008, -4.512], [3.205, 3.223, -4.526], [3.206, 6.4, -4.557], [6.413, -0.008, -4.518], [6.408, 3.222, -4.534], [6.411, 6.4, -4.561], [3.205, 1.602, -3.399], [3.205, 4.807, -3.399], [3.205, 8.012, -3.399], [6.409, 1.602, -3.399], [6.409, 4.807, -3.399], [6.409, 8.012, -3.399], [4.807, 8.012, -2.266], [4.807, 1.602, -2.266], [4.807, 4.807, -2.266], [1.602, 8.012, -2.266], [1.602, 1.602, -2.266], [1.602, 4.807, -2.266], [4.807, 9.614, -1.133], [4.807, 3.205, -1.133], [4.807, 6.409, -1.133], [1.602, 9.614, -1.133], [1.602, 3.205, -1.133], [1.602, 6.409, -1.133], [0.0, 6.409, 0.0], [0.0, 0.0, 0.0], [0.0, 3.205, 0.0], [3.205, 6.409, 0.0], [3.205, 0.0, 0.0], [3.205, 3.205, 0.0], [0.0, 8.012, 1.133], [0.0, 1.602, 1.133], [0.0, 4.807, 1.133], [3.205, 8.012, 1.133], [3.205, 1.602, 1.133], [3.205, 4.807, 1.133], [1.602, 4.807, 2.266], [1.602, 8.012, 2.266], [1.602, 1.602, 2.266], [4.807, 4.807, 2.266], [4.807, 8.012, 2.266], [4.807, 1.602, 2.266], [1.602, 6.409, 3.399], [1.602, 0.0, 3.399], [1.602, 3.205, 3.399], [4.807, 6.409, 3.399], [4.807, 0.0, 3.399], [4.807, 3.205, 3.399], [3.192, 3.203, 4.53], [3.197, 6.404, 4.536], [3.191, 0.004, 4.537], [0.014, 3.208, 4.532], [0.007, 6.406, 4.54], [0.013, 0.003, 4.533], [3.179, 4.794, 5.672], [3.187, 8.01, 5.665], [3.189, 1.612, 5.675], [0.011, 4.798, 5.681], [0.015, 8.015, 5.669], [0.026, 1.609, 5.665], [4.822, 1.619, 6.741], [4.804, 8.03, 6.753], [4.79, 4.781, 6.763], [1.603, 7.995, 6.846], [1.601, 4.8, 6.866], [1.601, 1.61, 6.866], [4.79, 6.405, 7.823], [4.823, 0.048, 7.858], [4.792, 3.174, 7.904], [1.632, 9.593, 7.995], [1.587, 6.399, 8.036], [1.585, 3.216, 8.062], [6.384, 9.603, 9.038], [6.292, 6.382, 9.047], [3.28, 6.42, 9.062], [3.295, 0.021, 9.064], [3.26, 3.166, 9.124], [6.31, 3.212, 9.152], [6.024, 7.987, 10.093], [3.721, 8.046, 10.108], [3.575, 4.81, 10.13], [6.367, 1.556, 10.185], [5.847, 4.852, 10.265], [3.266, 1.555, 10.36], [1.397, 1.848, 11.904], [0.71, 7.46, 12.06], [5.092, 1.275, 12.064], [2.546, 4.665, 12.187], [3.089, 8.921, 12.184], [5.373, 5.359, 12.614], [3.393, 2.592, 12.792], [3.141, 6.748, 12.884], [5.193, 8.136, 13.062], [6.148, 3.155, 13.14], [0.84, 9.587, 13.123], [1.001, 5.617, 13.804], [3.76, 4.638, 14.399], [3.643, 9.642, 14.393], [1.806, 3.22, 14.452], [1.872, 7.953, 14.55], [4.404, 2.172, 14.972], [4.368, 6.89, 15.059], [5.901, 9.34, 15.184], [5.93, 4.552, 15.389], [2.074, 0.779, 16.077], [2.084, 5.546, 16.091], [0.157, 2.177, 15.958], [0.156, 7.07, 16.02], [2.779, 7.845, 16.731], [2.749, 3.037, 16.683], [4.386, 0.692, 17.064], [4.381, 5.455, 17.104], [0.568, 9.451, 17.678], [0.558, 4.577, 17.693], [5.05, 7.954, 17.684], [5.016, 3.059, 17.705], [1.168, 2.135, 18.415], [1.17, 6.934, 18.432], [2.766, 9.364, 18.642], [2.756, 4.492, 18.678], [5.362, 0.668, 19.378], [5.311, 5.453, 19.346], [3.374, 2.19, 19.383], [3.377, 7.036, 19.324], [5.982, 7.95, 19.97], [5.932, 3.117, 20.018]]}, "structure_relaxed_in_r2scan": {"lattice_angstrom": [[6.409, 0.0, 0.0], [0.0, 9.614, 0.0], [1.127, 2.087, 34.797]], "species": ["Si", "Si", "Rh", "Rh", "Si", "Si", "Rh", "Rh", "Rh", "Rh", "Rh", "Si", "Si", "Rh", "Si", "P", "P", "P", "P", "P", "P", "B", "B", "B", "B", "B", "B", "P", "P", "P", "P", "P", "P", "B", "B", "B", "B", "B", "B", "P", "P", "P", "P", "P", "P", "B", "B", "B", "B", "B", "B", "P", "P", "P", "P", "P", "P", "B", "B", "B", "B", "B", "B", "P", "P", "P", "P", "P", "P", "B", "B", "B", "B", "B", "B", "P", "P", "P", "P", "P", "P", "B", "B", "B", "B", "B", "B", "P", "P", "P", "P", "P", "P", "B", "B", "B", "B", "B", "B", "P", "P", "P", "P", "P", "P", "B", "B", "B", "B", "B", "B", "P", "P", "P", "P", "P", "P", "B", "B", "B", "B", "B", "B", "P", "P", "P", "P", "P", "P", "Rh", "Rh", "Rh", "Rh", "Rh", "Rh", "Si", "Si", "Si", "Si", "Si", "Si", "Si", "Si", "Rh", "Rh", "Rh", "Rh", "Rh", "Rh", "Rh", "Rh", "Si", "Si", "Si", "Si", "Si", "Si", "Si", "Si", "Rh", "Rh", "Rh", "Rh", "Rh", "Rh", "Rh", "Rh", "Si", "Si", "Si", "Si"], "cartesian_positions_angstrom": [[0.005, 3.301, -14.457], [0.071, 8.253, -14.292], [0.738, 5.959, -13.825], [0.622, 0.985, -13.774], [2.681, 7.416, -13.621], [2.684, 2.45, -13.612], [3.322, 4.864, -13.27], [3.267, 0.134, -13.188], [4.859, 7.277, -12.729], [4.846, 2.528, -12.635], [0.955, 3.496, -12.317], [5.401, 0.032, -12.184], [5.356, 4.925, -12.052], [1.105, 8.434, -11.879], [1.738, 5.497, -11.784], [4.892, 6.44, -10.363], [4.791, 2.636, -10.221], [1.533, 2.674, -10.224], [1.597, 0.31, -10.16], [1.608, 6.83, -10.144], [4.862, 0.404, -9.999], [3.273, 6.468, -9.171], [3.161, 3.074, -9.16], [6.411, 6.468, -9.116], [6.39, 3.066, -9.091], [3.199, 0.045, -9.04], [0.046, 0.07, -8.949], [3.193, 4.782, -8.092], [0.004, 4.776, -8.058], [3.262, 8.028, -7.959], [6.414, 8.036, -7.924], [3.195, 1.603, -7.857], [6.408, 1.613, -7.797], [4.801, 4.792, -6.902], [1.606, 4.787, -6.892], [1.631, 8.009, -6.82], [4.823, 8.036, -6.789], [4.793, 1.604, -6.727], [1.61, 1.608, -6.722], [1.612, 3.231, -5.665], [1.613, 6.389, -5.714], [1.614, -0.016, -5.644], [4.801, 3.232, -5.672], [4.809, 6.395, -5.715], [4.807, -0.005, -5.634], [3.209, -0.008, -4.513], [3.208, 3.222, -4.528], [3.21, 6.398, -4.557], [6.413, -0.006, -4.518], [6.41, 3.22, -4.537], [6.415, 6.399, -4.561], [3.205, 1.602, -3.399], [3.205, 4.807, -3.399], [3.205, 8.012, -3.399], [6.409, 1.602, -3.399], [6.409, 4.807, -3.399], [6.409, 8.012, -3.399], [4.807, 8.012, -2.266], [4.807, 1.602, -2.266], [4.807, 4.807, -2.266], [1.602, 8.012, -2.266], [1.602, 1.602, -2.266], [1.602, 4.807, -2.266], [4.807, 9.614, -1.133], [4.807, 3.205, -1.133], [4.807, 6.409, -1.133], [1.602, 9.614, -1.133], [1.602, 3.205, -1.133], [1.602, 6.409, -1.133], [0.0, 6.409, 0.0], [0.0, 0.0, 0.0], [0.0, 3.205, 0.0], [3.205, 6.409, 0.0], [3.205, 0.0, 0.0], [3.205, 3.205, 0.0], [0.0, 8.012, 1.133], [0.0, 1.602, 1.133], [0.0, 4.807, 1.133], [3.205, 8.012, 1.133], [3.205, 1.602, 1.133], [3.205, 4.807, 1.133], [1.602, 4.807, 2.266], [1.602, 8.012, 2.266], [1.602, 1.602, 2.266], [4.807, 4.807, 2.266], [4.807, 8.012, 2.266], [4.807, 1.602, 2.266], [1.602, 6.409, 3.399], [1.602, 0.0, 3.399], [1.602, 3.205, 3.399], [4.807, 6.409, 3.399], [4.807, 0.0, 3.399], [4.807, 3.205, 3.399], [3.192, 3.202, 4.531], [3.196, 6.404, 4.535], [3.192, 0.003, 4.54], [0.014, 3.206, 4.534], [0.007, 6.409, 4.541], [0.013, 0.001, 4.533], [3.186, 4.795, 5.668], [3.19, 8.008, 5.664], [3.191, 1.613, 5.676], [0.013, 4.799, 5.68], [0.015, 8.015, 5.669], [0.029, 1.607, 5.663], [4.829, 1.616, 6.745], [4.804, 8.029, 6.758], [4.792, 4.785, 6.763], [1.605, 7.993, 6.84], [1.608, 4.802, 6.864], [1.601, 1.609, 6.867], [4.788, 6.405, 7.832], [4.827, 0.046, 7.866], [4.801, 3.178, 7.9], [1.629, 9.589, 7.98], [1.594, 6.4, 8.022], [1.592, 3.216, 8.054], [6.392, 9.599, 9.048], [6.303, 6.382, 9.048], [3.276, 6.429, 9.076], [3.28, 0.023, 9.06], [3.27, 3.157, 9.12], [6.314, 3.217, 9.158], [6.044, 7.978, 10.109], [3.698, 8.059, 10.123], [3.574, 4.804, 10.128], [6.366, 1.564, 10.173], [5.852, 4.86, 10.265], [3.271, 1.555, 10.344], [1.382, 1.886, 11.922], [0.692, 7.492, 12.085], [5.104, 1.231, 12.047], [2.561, 4.648, 12.191], [3.072, 8.891, 12.203], [5.405, 5.329, 12.602], [3.419, 2.566, 12.779], [3.124, 6.738, 12.9], [5.194, 8.179, 13.086], [6.091, 3.129, 13.202], [0.844, 9.64, 13.171], [1.009, 5.615, 13.809], [3.761, 4.646, 14.398], [3.635, 9.615, 14.429], [1.81, 3.222, 14.411], [1.838, 7.954, 14.55], [4.401, 2.157, 14.941], [4.363, 6.901, 15.053], [5.895, 9.361, 15.244], [5.919, 4.562, 15.393], [2.088, 0.75, 16.102], [2.1, 5.514, 16.092], [0.157, 2.18, 15.939], [0.147, 7.063, 16.043], [2.761, 7.891, 16.724], [2.735, 3.053, 16.669], [4.384, 0.677, 17.082], [4.372, 5.456, 17.117], [0.561, 9.435, 17.726], [0.562, 4.568, 17.714], [4.994, 7.925, 17.699], [4.977, 3.076, 17.671], [1.152, 2.169, 18.361], [1.154, 6.973, 18.375], [2.762, 9.404, 18.709], [2.754, 4.513, 18.724], [5.366, 0.692, 19.371], [5.325, 5.434, 19.357], [3.353, 2.191, 19.386], [3.359, 7.012, 19.331], [5.976, 7.951, 19.984], [5.929, 3.094, 20.018]]}}], "notes_on_the_results": {"notes": ["in cells 1, 2 and 3 the two interfaces together are rich in the semiconductor's anions, as the search could choose among a face's endings and add atoms; a real contact with fewer to draw on could have another barrier", "the search could add or remove atoms at the chemical potentials given, as if from a reservoir, and the interface energy includes what that gained; had the two crystals been their only source, with pure elements left over, the same cells would give 1.81 J/m², or less if those elements reacted in turn"]}, "run_times": ["structure search with the learned potential PET-MAD, 3 runs (116 to 171 atoms): 570 to 1,066 s each on 16 vCPUs (Intel Xeon).", "r²SCAN relaxation in our DFT code, 3 runs (116 to 171 atoms): 43 to 180 s each on 16 vCPUs (AMD EPYC, Intel Xeon).", "r²SCAN single point in our DFT code (116 atoms): 255 s on 16 vCPUs (AMD EPYC).", "r²SCAN single point in our DFT code, 2 runs (116 to 171 atoms): 70 to 104 s each on 16 vCPUs (AMD EPYC)."]}